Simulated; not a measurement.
{"formula": "C26H20B2F8N8Pd", "space_group": "P-1", "property": "orbital make-up of the electronic states", "method": {"name": "r²SCAN+rVV10, with Löwdin's projections of the states", "program": "our DFT code", "known_error": "In our tests on 61 crystals, our DFT code and VASP agreed within 0.05 eV on a centre and 1 point on a share nine times in ten, but another choice of orbitals often changes a share by 10 to 60% of itself, and typically moves a centre by 0.1 eV, or by 0.3 for an early metal's d and 0.7 for a metal's p."}, "notes": ["Our DFT code projects the states on free atoms' orbitals, made orthogonal by Löwdin's method, and our own script averages over energy, so counts and shares are approximate.", "A shell's centre is the mean energy of the middle 80% of its filled states, over all its element's atoms, and its marks are the means around their 10% and 90% points. Its count includes its share of the bonds, so a formally empty shell has one too.", "What a shell has below the lowest energy that is counted, as in the 2s bands of N, O and F, is left out, so its count can be short.", "Energies are from the valence-band top, and states are counted down to −12 eV. A shell may have gaps between its marks, so its centre is a mean and needn't be a level. Weight in a distant band can pull a mark far out, and the centre too.", "The shares of the highest filled and the lowest empty state are means over any states that are degenerate with them. Those within 0.3 eV can differ, since a flatter band nearby can outweigh that state.", "The rest of the states lies in shells that aren't named, such as most elements' outer s, or in no orbital, as between the atoms. Most metals' empty p shells aren't projected on, so their neighbours' counts and shares take in part of that weight.", "The remaining notes are on the crystal's structure and ground state.", "In a crystal of molecules, the gap in r²SCAN+rVV10 was typically 35 to 45% narrower than by G₀W₀ in our tests."], "structure": {"cell": {"a": 7.621, "b": 9.403, "c": 9.839, "alpha": 88.3, "beta": 68.05, "gamma": 74.8}, "sites": [["Pd", "1a", 0, 0, 0], ["B", "2i", 0.322, 0.7385, 0.2109], ["C", "2i", 0.0295, 0.6836, 0.689], ["C", "2i", 0.0351, 0.8043, 0.7635], ["C", "2i", 0.0622, 0.4183, 0.2303], ["C", "2i", 0.1189, 0.9211, 0.6947], ["C", "2i", 0.132, 0.2744, 0.0102], ["C", "2i", 0.1466, 0.3953, 0.0783], ["C", "2i", 0.2035, 0.9582, 0.5537], ["C", "2i", 0.335, 0.1741, 0.458], ["C", "2i", 0.3415, 0.3131, 0.4972], ["C", "2i", 0.4125, 0.1184, 0.3121], ["C", "2i", 0.4254, 0.3979, 0.3864], ["C", "2i", 0.497, 0.2047, 0.203], ["C", "2i", 0.5029, 0.3445, 0.2396], ["N", "2i", 0.0412, 0.1772, 0.0874], ["N", "2i", 0.1168, 0.0286, 0.7854], ["N", "2i", 0.1939, 0.1281, 0.7113], ["N", "2i", 0.2472, 0.086, 0.5698], ["H", "2i", 0.0724, 0.5129, 0.2843], ["H", "2i", 0.0932, 0.673, 0.5699], ["H", "2i", 0.1945, 0.2542, 0.892], ["H", "2i", 0.2258, 0.4689, 0.0121], ["H", "2i", 0.2311, 0.9053, 0.4494], ["H", "2i", 0.2843, 0.3526, 0.6116], ["H", "2i", 0.408, 0.0103, 0.2815], ["H", "2i", 0.4289, 0.5076, 0.4136], ["H", "2i", 0.4361, 0.5874, 0.8461], ["H", "2i", 0.4434, 0.8371, 0.9113], ["F", "2i", 0.1616, 0.7384, 0.3436], ["F", "2i", 0.3224, 0.6466, 0.1028], ["F", "2i", 0.302, 0.8839, 0.1677], ["F", "2i", 0.4961, 0.6908, 0.2371]], "relaxed_in": "r²SCAN+rVV10", "starting_structure": "a measured one from the Crystallography Open Database"}, "values": {"filled_shells": {"Pd 4d": {"electrons_per_atom": 8.6, "centre_eV": -1.93, "lower_mark_eV": -5.7, "upper_mark_eV": -0.5}, "B 2p": {"electrons_per_atom": 0.8, "centre_eV": -6.19, "lower_mark_eV": -6.6, "upper_mark_eV": -5.2}, "C 2p": {"electrons_per_atom": 2.8, "centre_eV": -4.75, "lower_mark_eV": -9.5, "upper_mark_eV": -0.9}, "N 2p": {"electrons_per_atom": 3.1, "centre_eV": -5.3, "lower_mark_eV": -9.9, "upper_mark_eV": -1.8}, "H 1s": {"electrons_per_atom": 0.7, "centre_eV": -5.77, "lower_mark_eV": -9.7, "upper_mark_eV": -2.8}, "F 2p": {"electrons_per_atom": 5.6, "centre_eV": -3.95, "lower_mark_eV": -6.8, "upper_mark_eV": -2.4}}, "shares_within_0.3_eV_of_the_valence_band_top_percent": {"C 2p": 73, "N 2p": 17, "Pd 4d": 8, "the rest": 1}, "shares_within_0.3_eV_of_the_conduction_band_bottom_percent": {"N 2p": 36, "C 2p": 28, "Pd 4d": 23, "H 1s": 1, "the rest": 12}, "shares_of_the_highest_filled_state_percent": {"C 2p": 71, "N 2p": 19, "Pd 4d": 10, "the rest": 1}, "shares_of_the_lowest_empty_state_percent": {"C 2p": 55, "N 2p": 40, "the rest": 6}}, "ground_state": {"method": "r²SCAN+rVV10", "program": "our DFT code", "energy_above_hull_meV_per_atom": 237, "magnetic_order": "none"}, "run_times": {"this_property": ["Our DFT code, r²SCAN+rVV10 single point with density of states (65 atoms, 36 k-points, 288-point k-mesh for the density of states): 5.9 min on 16 vCPUs (Intel Xeon)."]}}